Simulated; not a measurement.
{"material": "Im-3m Mo(100) on C2/m NbTe₂(20-1)", "family": "joints between two conductors", "design": {"substrate": "NbTe2", "film": "Mo", "fit": 1}, "method": "One abrupt interface between two stoichiometric slabs in vacuum, at 0 K, with the film strained to the substrate. Indices are on the axes of each space group's standard setting. Each crystal was relaxed beforehand in r²SCAN+rVV10 in VASP. The learned potential PET-MAD ranked its faces and endings, and with D3 chose the arrangement, and but for magnetic metals and some other magnets set the film's thinning and inner displacements and each slab's far face, which DFT holds as they are. r²SCAN+rVV10 in our DFT code (PAW, 480 eV, dipole correction) relaxed up to 6 Å on each side of the interface, and the same atoms of each slab alone, for up to three pairs of endings. The values are those of the pair with the highest work of separation less the cost of its two cuts, which is the potential's less what the bare slabs gain in DFT.", "check_against_measurements": {"summary": "The works were compared with published values for 30 pairs. The 6 pairs of solid elements, whose values rest on estimated surface energies, were 0.27 J/m² off (root mean square), but the 24 of a metal on a carbide, nitride or boride, mostly measured as liquid drops and then raised by 28% (the median by which the solid metals' calculated surface energies exceed their liquids' measured surface tensions), were 1.3 J/m² too high on average, and their differences hardly beat predicting none (1.15 against 1.26 J/m²). The work functions of 41 faces, nearly all of elements, were 0.31 eV off, and 0.11 eV too low on average. Works between other compounds, and the distance, are unchecked. About a fifth of the library was added after this comparison: most of its magnets, ordered alloys and semimetals, every crystal of over 24 atoms, and those with Pr, Nd or a noble gas.", "properties": {"work of separation": {"bar": "missed, with an error in a change of 1.18 J/m², against a bar of 0.45 and 1.44 for predicting no change", "least_change_taken_as_resolved": "1.45 J/m²"}, "contact potential": {"bar": "missed, with an error in a change of 0.41 eV, against a bar of 0.30 and 0.82 for predicting no change", "least_change_taken_as_resolved": "0.45 eV"}}}, "warnings": ["Nothing tests how far the two crystals would react in time, or whether this interface could be grown. Other faces, endings or oxygen contents can give very different values."], "caution": "Some of these results are doubtful; see the notes after them.", "substrate": {"formula": "NbTe2", "space_group": "C2/m", "lattice_lengths_A": [14.805, 3.678, 9.427], "face": "(20-1)", "cells_in_the_ending": 1, "outer_planes_before_relaxing": "Te₂, Te at 0.6 Å, Nb₃ at 2.0 Å", "on_the_relaxed_bare_face": "each element's outermost atom lies at a depth of 0.0 Å for Te and 1.9 Å for Nb", "bare_work_function_eV": 5.05}, "film": {"formula": "Mo", "space_group": "Im-3m", "lattice_lengths_A": [3.149, 3.149, 3.149], "face": "(100)", "cells_in_the_ending": 1, "outer_planes_before_relaxing": "Mo, Mo at 1.6 Å", "note": "The lattice lengths are the unstrained crystal's, and the bare levels the strained film's.", "bare_work_function_eV": 3.99}, "fit": "11 cells of Mo(100) on 3 of NbTe₂(20-1), with [01-3] along [1-12], in 107.4 Å² and 142 atoms; the film is strained by +3.6% and −4.9% in the plane and +0.7% along its normal", "values": {"work_of_separation_J_per_m2": 2.29, "shortest_distance_across_A": 2.69, "contact_potential_eV": -1.05}, "standard_errors": {}, "definitions": {"work_of_separation_J_per_m2": "The energy to part the interface into two relaxed slabs, with the film still strained.", "shortest_distance_across_A": "The shortest distance between an atom of the substrate and one of the film.", "contact_potential_eV": "The film's work function less the substrate's, on the bare faces that join."}, "search": ["the learned potential PET-MAD, with D3's dispersion, relaxed 32 placings, and has a work of separation of 2.38 J/m² for this one", "NbTe₂ ends, before relaxing and in one cell of its face, in Te₂, Te at 0.6 Å, Nb₃ at 2.0 Å"], "other_endings": [], "bonding": "shortest distance across 2.69 Å (Mo–Te, the film's atom first); contacts within 1.17 times their covalent radii and 0.7 Å of both atoms' shortest: Mo–Te 26.1 per nm² at 2.69–3.34 Å", "structure": {"cell_A": [[-1.839, 9.736, 0.0], [-11.035, 0.0, 0.0], [0.0, 0.0, 38.4]], "symbols": "Te Te Te Nb Nb Nb Te Te Te Te Te Te Nb Nb Nb Te Te Te Te Te Te Nb Nb Nb Te Te Te Te Te Te Nb Nb Nb Te Te Te Te Te Te Nb Nb Nb Te Te Te Te Te Te Nb Nb Nb Te Te Te Mo Mo Mo Mo Mo Mo Mo Mo Mo Mo Mo Mo Mo Mo Mo Mo Mo Mo Mo Mo Mo Mo Mo Mo Mo Mo Mo Mo Mo Mo Mo Mo Mo Mo Mo Mo Mo Mo Mo Mo Mo Mo Mo Mo Mo Mo Mo Mo Mo Mo Mo Mo Mo Mo Mo Mo Mo Mo Mo Mo Mo Mo Mo Mo Mo Mo Mo Mo Mo Mo Mo Mo Mo Mo Mo Mo Mo Mo Mo Mo Mo Mo Mo Mo Mo Mo Mo Mo", "substrate_atoms": 54, "positions_from_the_learned_potential_A": [[-3.68, 8.59, 7.43], [-5.52, 5.5, 7.47], [-3.68, 2.14, 7.96], [-5.52, 9.27, 9.35], [-3.68, 6.5, 9.39], [-5.52, 3.72, 9.47], [-5.52, 1.11, 10.82], [-5.52, 7.47, 11.31], [-3.68, 4.41, 11.37], [-3.63, 2.12, 14.21], [-3.71, 8.73, 14.21], [-5.47, 5.33, 14.67], [-5.31, 2.82, 16.21], [-6.87, 0.07, 16.25], [-3.85, 6.98, 16.29], [-3.66, 4.45, 17.78], [-5.45, 1.08, 18.35], [-5.58, 7.8, 18.34], [-11.04, 8.59, 7.43], [-1.84, 5.5, 7.47], [-11.04, 2.14, 7.96], [-1.84, 9.27, 9.35], [-11.04, 6.5, 9.39], [-1.84, 3.72, 9.47], [-1.84, 1.11, 10.82], [-1.84, 7.47, 11.31], [-11.04, 4.41, 11.37], [-11.03, 2.09, 14.15], [-10.97, 8.57, 14.86], [-2.06, 5.46, 14.53], [-1.74, 3.08, 16.06], [-3.65, 0.04, 16.12], [-11.2, 6.03, 16.31], [-11.18, 4.24, 18.4], [-1.86, 1.17, 18.01], [-1.79, 7.69, 18.01], [-7.36, 8.59, 7.43], [-9.2, 5.5, 7.47], [-7.36, 2.14, 7.96], [-9.19, 9.27, 9.35], [-7.36, 6.5, 9.39], [-9.2, 3.72, 9.47], [-9.2, 1.11, 10.82], [-9.2, 7.47, 11.31], [-7.36, 4.41, 11.37], [-7.47, 2.21, 14.59], [-7.29, 8.74, 14.19], [-9.11, 5.49, 14.63], [-9.71, 3.28, 16.22], [-0.3, 0.14, 16.12], [-7.06, 6.94, 16.22], [-7.36, 4.41, 17.7], [-9.12, 1.03, 17.81], [-9.24, 7.55, 17.77], [-5.82, 7.93, 30.97], [-3.4, 0.41, 29.59], [-5.83, 7.94, 27.92], [-3.4, 0.41, 26.38], [-5.83, 7.93, 24.75], [-3.41, 0.41, 23.2], [-5.85, 7.92, 21.6], [-3.46, 0.31, 20.06], [-8.5, 6.16, 30.97], [-7.92, 8.38, 29.59], [-8.5, 6.17, 27.92], [-7.92, 8.38, 26.38], [-8.5, 6.17, 24.74], [-7.92, 8.37, 23.21], [-8.5, 6.15, 21.49], [-7.96, 8.36, 20.08], [-1.64, 7.05, 30.97], [-12.1, 9.26, 29.59], [-1.65, 7.05, 27.92], [-12.1, 9.26, 26.38], [-1.64, 7.05, 24.76], [-12.1, 9.26, 23.22], [-1.6, 7.03, 21.62], [-12.09, 9.34, 20.09], [-4.32, 5.28, 30.97], [-3.74, 7.49, 29.59], [-4.32, 5.28, 27.92], [-3.74, 7.49, 26.38], [-4.32, 5.28, 24.77], [-3.74, 7.49, 23.23], [-4.34, 5.3, 21.62], [-3.62, 7.44, 20.15], [-6.99, 3.51, 30.97], [-6.41, 5.72, 29.59], [-7.0, 3.51, 27.92], [-6.41, 5.72, 26.38], [-7.0, 3.51, 24.76], [-6.42, 5.72, 23.21], [-6.97, 3.5, 21.6], [-6.44, 5.7, 20.08], [-11.17, 4.39, 30.97], [-10.59, 6.61, 29.59], [-11.18, 4.4, 27.92], [-10.59, 6.61, 26.38], [-11.17, 4.4, 24.76], [-10.59, 6.61, 23.19], [-11.15, 4.41, 21.61], [-10.69, 6.58, 19.97], [-2.81, 2.62, 30.97], [-2.23, 4.84, 29.59], [-2.82, 2.63, 27.92], [-2.23, 4.84, 26.38], [-2.82, 2.62, 24.76], [-2.22, 4.84, 23.25], [-2.84, 2.64, 21.59], [-2.28, 4.8, 20.17], [-5.49, 0.85, 30.97], [-4.91, 3.07, 29.59], [-5.49, 0.86, 27.92], [-4.91, 3.07, 26.38], [-5.49, 0.85, 24.76], [-4.92, 3.07, 23.22], [-5.5, 0.85, 21.6], [-4.9, 3.14, 20.06], [-9.67, 1.74, 30.97], [-9.09, 3.95, 29.59], [-9.67, 1.74, 27.92], [-9.09, 3.95, 26.38], [-9.67, 1.74, 24.78], [-9.09, 3.96, 23.21], [-9.67, 1.76, 21.65], [-8.98, 3.91, 20.05], [-3.15, 9.7, 30.97], [-0.73, 2.18, 29.59], [-3.15, 9.71, 27.92], [-0.73, 2.18, 26.38], [-3.16, 9.7, 24.76], [-0.73, 2.18, 23.26], [-3.13, 9.67, 21.61], [-0.74, 2.19, 20.24], [-10.0, 8.82, 30.97], [-7.58, 1.3, 29.59], [-10.01, 8.82, 27.92], [-7.58, 1.3, 26.38], [-10.0, 8.82, 24.75], [-7.58, 1.3, 23.25], [-10.02, 8.83, 21.55], [-7.64, 1.29, 20.16]], "relaxed_positions_A": [[-3.68, 8.59, 7.43], [-5.52, 5.5, 7.47], [-3.68, 2.14, 7.96], [-5.52, 9.27, 9.35], [-3.68, 6.5, 9.39], [-5.52, 3.72, 9.47], [-5.52, 1.11, 10.82], [-5.52, 7.47, 11.31], [-3.68, 4.41, 11.37], [-3.64, 2.06, 14.15], [-3.7, 8.67, 14.15], [-5.49, 5.27, 14.66], [-5.35, 2.71, 16.17], [-6.88, 0.09, 16.2], [-3.88, 6.94, 16.26], [-3.66, 4.37, 17.75], [-5.46, 1.07, 18.36], [-5.55, 7.77, 18.33], [-11.04, 8.59, 7.43], [-1.84, 5.5, 7.47], [-11.04, 2.14, 7.96], [-1.84, 9.27, 9.35], [-11.04, 6.5, 9.39], [-1.84, 3.72, 9.47], [-1.84, 1.11, 10.82], [-1.84, 7.47, 11.31], [-11.04, 4.41, 11.37], [-11.05, 2.01, 14.09], [-10.98, 8.56, 14.79], [-2.05, 5.39, 14.52], [-1.76, 2.95, 16.02], [-3.65, -0.0, 16.07], [-11.2, 6.02, 16.26], [-11.13, 4.23, 18.36], [-1.85, 1.11, 18.01], [-1.82, 7.62, 18.1], [-7.36, 8.59, 7.43], [-9.2, 5.5, 7.47], [-7.36, 2.14, 7.96], [-9.19, 9.27, 9.35], [-7.36, 6.5, 9.39], [-9.2, 3.72, 9.47], [-9.2, 1.11, 10.82], [-9.2, 7.47, 11.31], [-7.36, 4.41, 11.37], [-7.48, 2.16, 14.51], [-7.31, 8.67, 14.17], [-9.13, 5.44, 14.61], [-9.76, 3.23, 16.14], [-0.3, 0.04, 16.07], [-7.04, 6.89, 16.21], [-7.35, 4.38, 17.76], [-9.12, 1.03, 17.81], [-9.22, 7.55, 17.78], [-5.81, 7.95, 30.99], [-3.39, 0.43, 29.6], [-5.82, 7.95, 27.94], [-3.39, 0.43, 26.39], [-5.82, 7.95, 24.77], [-3.4, 0.43, 23.23], [-5.84, 7.94, 21.66], [-3.46, 0.3, 20.09], [-8.49, 6.18, 30.99], [-7.91, 8.4, 29.6], [-8.49, 6.18, 27.94], [-7.91, 8.4, 26.39], [-8.5, 6.18, 24.76], [-7.92, 8.39, 23.23], [-8.5, 6.16, 21.55], [-7.85, 8.44, 20.09], [-1.63, 7.07, 30.99], [-12.09, 9.28, 29.6], [-1.64, 7.07, 27.94], [-12.09, 9.28, 26.39], [-1.63, 7.07, 24.78], [-12.09, 9.28, 23.23], [-1.61, 7.06, 21.65], [-12.09, 9.34, 20.12], [-4.31, 5.3, 30.99], [-3.73, 7.51, 29.6], [-4.31, 5.3, 27.94], [-3.73, 7.51, 26.39], [-4.31, 5.3, 24.78], [-3.73, 7.51, 23.27], [-4.32, 5.32, 21.63], [-3.67, 7.48, 20.23], [-6.98, 3.53, 30.99], [-6.4, 5.74, 29.6], [-6.99, 3.53, 27.94], [-6.4, 5.74, 26.39], [-6.98, 3.53, 24.78], [-6.41, 5.73, 23.24], [-6.96, 3.51, 21.63], [-6.43, 5.72, 20.14], [-11.16, 4.41, 30.99], [-10.58, 6.63, 29.6], [-11.17, 4.41, 27.94], [-10.58, 6.63, 26.39], [-11.17, 4.41, 24.77], [-10.58, 6.64, 23.22], [-11.15, 4.44, 21.63], [-10.72, 6.57, 20.01], [-2.8, 2.64, 30.99], [-2.22, 4.86, 29.6], [-2.81, 2.64, 27.94], [-2.22, 4.86, 26.39], [-2.81, 2.64, 24.77], [-2.22, 4.85, 23.24], [-2.82, 2.66, 21.6], [-2.22, 4.9, 20.13], [-5.48, 0.87, 30.99], [-4.9, 3.08, 29.6], [-5.48, 0.87, 27.94], [-4.9, 3.08, 26.39], [-5.48, 0.87, 24.77], [-4.9, 3.09, 23.23], [-5.5, 0.86, 21.63], [-4.9, 3.1, 20.1], [-9.66, 1.76, 30.99], [-9.08, 3.97, 29.6], [-9.66, 1.76, 27.94], [-9.08, 3.97, 26.39], [-9.67, 1.76, 24.79], [-9.07, 3.98, 23.24], [-9.67, 1.79, 21.67], [-9.01, 3.96, 20.14], [-3.14, 9.72, 30.99], [-0.72, 2.2, 29.6], [-3.14, 9.72, 27.94], [-0.72, 2.2, 26.39], [-3.15, 9.72, 24.78], [-0.73, 2.19, 23.26], [-3.13, 9.7, 21.64], [-0.72, 2.25, 20.23], [-9.99, 8.84, 30.99], [-7.57, 1.31, 29.6], [-10.0, 8.84, 27.94], [-7.57, 1.31, 26.39], [-10.0, 8.84, 24.77], [-7.57, 1.31, 23.26], [-10.01, 8.86, 21.57], [-7.65, 1.32, 20.2]], "largest_force_eV_per_A": 0.067}, "notes_on_the_results": {"warnings": ["In the joined cell, through much of the slab of NbTe₂, some distances between neighbours have changed by about 0.5 Å beyond any strain, so it may no longer have the structure that is named."]}, "run_times": ["structure search with the learned potential PET-MAD and D3 (142 atoms): 159 s on 16 vCPUs (AMD EPYC).", "r²SCAN+rVV10 relaxation of a slab in our DFT code, 3 runs (54 to 142 atoms): 232 to 474 s each on 16 vCPUs (Intel Xeon).", "r²SCAN+rVV10 single point of a slab in our DFT code (142 atoms): 146 s on 60 vCPUs (Intel Xeon).", "r²SCAN+rVV10 single point of a slab in our DFT code, 2 runs (54 to 88 atoms): 124 to 234 s each on 16 vCPUs (Intel Xeon)."]}